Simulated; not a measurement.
{"title": "First ligand exchange, on hydroxylated α-Al₂O₃(0001), with 15.3 bridging OH per nm²: GaCl₃ monomer binds at O–H and loses Cl as HCl", "sort": "first ligand exchange", "process": "Steps of this sort occur in a precursor's half-cycle of atomic layer deposition. These molecules and this surface are one of many combinations that were calculated for comparison, and need not be a working process.", "equation": "O–H* + GaCl₃ → O–GaCl₂* + HCl", "notation": "A star marks what is bound to the surface. GaCl₃ arrives as a monomer. Such compounds can form dimers or chains, and the energies leave out what it takes to part those.", "surface": "hydroxylated α-Al₂O₃(0001), with 15.3 bridging OH per nm²", "molecules": ["GaCl₃, gallium trichloride", "HCl, hydrogen chloride"], "series": [{"series": "on several surfaces: GaCl₃ monomer binds at X–H and loses Cl as HCl", "what_changes": "the surface", "here": "hydroxylated α-Al₂O₃(0001), with 15.3 bridging OH per nm²"}, {"series": "on hydroxylated α-Al₂O₃(0001), with 15.3 bridging OH per nm²: MCl₃ binds at O–H and loses Cl as HCl", "what_changes": "the central atom M", "here": "Ga (monomer)"}, {"series": "on hydroxylated α-Al₂O₃(0001), with 15.3 bridging OH per nm²: GaL₃ binds at O–H and loses L as HL", "what_changes": "the ligand L", "here": "Cl (monomer)"}, {"series": "on hydroxylated α-Al₂O₃(0001), with 15.3 bridging OH per nm²: a precursor of Ga binds at O–H and loses Cl as HCl", "what_changes": "the rest of the precursor", "here": "GaCl₃ monomer"}], "method": {"slab": "The slab was cut from the bulk crystal, with 4 Al–O₃–Al layers, of which the lowest is held. Each outer Al was replaced by three H. Its back is bare and relaxed. The cell has r²SCAN+rVV10's own lattice constants. For this record DFT relaxed all but the 35 held atoms of the slab's 154 (Al₄₉H₂₁O₈₄), in a periodic cell of 12.58 by 12.58 Å at 120° (1.37 nm²) that is 22.5 Å high. Any DFT that went into making the slab beforehand, as for its lattice constants, was done in our DFT code, another plane-wave PAW code.", "dft": "Plane-wave PAW DFT in VASP 6.6.1, with a cutoff of 500 eV, the Γ point alone, Gaussian smearing of 0.01 eV and a dipole correction. Each gas is one molecule in a box, at the same cutoff. The PAW datasets are VASP's Al, Cl_h, Ga_d, H_GW and O_GW_new, whose projectors are applied in real space on slabs. Structures were converged on r²SCAN+rVV10's own forces, to 0.03 eV/Å unless a doubt says otherwise, by our optimiser, in which a learned potential only chooses the next point. Each energy is then a single point from a fresh start, with its total moment held at a whole number. Where a closed shell on a slab had orbitals that polarise easily, or a narrow gap, a start with opposed moments was tried too, and a triplet if that won, if the gap was narrow or, in r²SCAN+rVV10, if one atom had filled and empty levels close together. A molecule with a small gap was tried at other total moments. Other methods began from r²SCAN+rVV10's moments, and on a slab kept an open shell's total. The lowest state is given, and that search can miss a lower one. The values in HSE06-D3(BJ), rev-vdW-DF2 and RPBE are such single points on r²SCAN+rVV10's structures, and not those methods' own minima or saddles. RPBE has no dispersion term, so can put a state that dispersion binds, as it does a large adsorbed molecule, far too high. Short launches in RPBE start each run, seed its spins, and print the charges of r²SCAN+rVV10's orbitals, which they then hold still. Their energies and forces, of which VASP can warn, aren't used.", "search": "Paths were searched with the potential PET-MAD (PET-MAD-S 1.6, learned from r²SCAN without spin), with D3(BJ) added. From 28 choices of reacting atoms it relaxed 196 poses with the bonds half made, tried to climb from 27 of them to saddles, and drove the bonds from 20 other starts, and found 24 paths, repeats included. The choices were of these sorts: at an OH bonded to two Al, with that group's own hydrogen; at an OH bonded to two Al, with the proton of a neighbour, an OH bonded to two Al; at an OH bonded to two Al, with that group's own hydrogen, from a start that also touches an OH bonded to two Al. A second learned potential made 153 further searches for saddles and relaxed 200 poses of the adsorbed gas. 5 of the lowest paths were then tried in DFT. A path, or another reaction altogether, may exist.", "zero_point_terms": "They are harmonic, from the vibrations of 11 atoms at and around the reacting bonds, with all the others held. Each is for r²SCAN+rVV10's own states, and needn't suit a method whose value is between others. DFT's are from central differences of 0.03 Å, which soften the turning of an X–H, so that a free H₂'s or HF's reads up to about 200i cm⁻¹. "}, "known_errors": ["This sort of step missed our check against measurements. Against 4 measured apparent activation energies, of silanes with silica's OH and of water with Al–CH₃, with zero-point terms added, r²SCAN+rVV10 was off by 0.27 eV on average (31% of their mean size), and too low in 2. On the same structures the error was 0.26 eV (30%) in HSE06-D3(BJ), 0.28 eV (33%) in rev-vdW-DF2, 0.48 eV (56%) in RPBE. Of 5 differences over 0.3 eV between those cases, r²SCAN+rVV10 had the right sign in 3, and was off by 0.45 eV (55%) on average. One reference was measured in supercritical CO₂, and one is our slope through two measured rates. No barrier of a metal precursor, or on a nitride, was checked. As a rough test of energies, one molecule's ligand exchanges in r²SCAN+rVV10 released this share of a whole cycle's measured heat, which includes the film's condensation: 72% for Al₂O₃. These checks, and any counts of repeated searches, are from calculations in our DFT code, another code. On our DFT code's structures for 81 cases, VASP's barriers and energies differed from that code's by a mean 0.016 eV in r²SCAN+rVV10 (1.4% of their mean size), by 0.009 eV or less in HSE06-D3(BJ) and RPBE (under 1%), and by 0.031 eV in rev-vdW-DF2 (3%). In the 38 quickest of 64 cases that were repeated whole, r²SCAN+rVV10's values differed by a median 0.013 eV (1%). But three of those searches ended with another path or site, and had values up to fourfold, or 1.5 eV, apart.", "In 97 random steps of this kind, searched with one potential, a second search with twice the tries found a path more than 0.1 eV lower, or one with no barrier, in 16, where barriers averaged 0.9 eV. Three slower ones hadn't ended, and neither search can find a mechanism that wasn't among its routes.", "In our DFT code, a finer k-mesh moved barriers and reaction energies by under 0.01 eV on average (under 1%), and by 0.17 eV at most.", "Energies are electronic ones, extrapolated to no smearing, with no zero-point, thermal or entropy terms and no spin–orbit coupling. They hold for this slab and coverage, and the slab's size wasn't varied for this case."], "reacting_bonds": {"where_the_product's_search_began": "at an OH bonded to two Al, with that group's own hydrogen, from a start that also touches an OH bonded to two Al", "bonds_to_form": ["H135–Cl156", "Ga155–O114"], "bonds_to_break": ["O114–H135"], "pairs_that_the_search_drew_together": ["Ga155–O128"], "bonds_free_to_break_or_stay": ["Ga155–Cl156"]}, "outcome": "No path for this step was found, so the barrier is unknown. One search ended thus: “The search hadn't ended after 397 DFT calculations.” The surface after the step is the product that the potential put first, relaxed by DFT. The lowest product found is another.", "values": [{"quantity": "barrier", "definition": "No path was found.", "eV": null}, {"quantity": "adsorption energy", "definition": "The energy of the adsorbed complex less that of the reactants apart. It's negative where the gas binds, before it reacts. Places near the reacting sites were searched, and DFT also began from the lowest pose of a separate search over the whole face.", "eV": {"r²SCAN+rVV10": -2.16, "HSE06-D3(BJ)": -2.25, "rev-vdW-DF2": -1.92, "RPBE": -0.77}, "agreement": "The slab's 3 methods with dispersion agree on the sign, and span 0.33 eV, or 15% of r²SCAN+rVV10's value. RPBE, without dispersion, has the same sign as r²SCAN+rVV10.", "zero_point_term_to_add_eV": {"r²SCAN+rVV10": 0.01}}, {"quantity": "reaction energy", "definition": "The energy of the products apart less that of the reactants apart. It's negative where the step releases energy.", "eV": {"r²SCAN+rVV10": -0.63, "HSE06-D3(BJ)": -0.73, "rev-vdW-DF2": -0.51, "RPBE": 0.22}, "agreement": "The slab's 3 methods with dispersion agree on the sign, and span 0.22 eV, or 35% of r²SCAN+rVV10's value. RPBE, without dispersion, has the opposite sign to r²SCAN+rVV10.", "zero_point_term_to_add_eV": {"r²SCAN+rVV10": -0.14}}, {"quantity": "reaction energy to the lowest product found", "definition": "The same equation's energy, to the lowest product of a separate search over sites and conformers, which a learned potential proposed and DFT relaxed. No path to that product was calculated. This case's series take this value. Its route or site, before it relaxed: with the Ga set on three O of the face's, in a search over the places beside its anchor. In it O128 is bonded to Al109, Ga155 and Al100; Ga155 is bonded to O128, O116, O124, Cl158 and Cl157.", "eV": {"r²SCAN+rVV10": -0.92, "HSE06-D3(BJ)": -1.0, "rev-vdW-DF2": -0.74, "RPBE": 0.15}, "agreement": "The slab's 3 methods with dispersion agree on the sign, and span 0.26 eV, or 28% of r²SCAN+rVV10's value. RPBE, without dispersion, has the opposite sign to r²SCAN+rVV10."}], "notes": ["HSE06-D3(BJ)'s exact exchange is on VASP's coarser grid (PRECFOCK = Fast). "], "states": {"about": "All of these are r²SCAN+rVV10's, unless a key names another method. An atom's number is its place in the cell, and a bonded neighbour is any atom within about 1.3 times the sum of the covalent radii, which at a saddle can be a mere contact. Energies count from the surface before the step, with any arriving gas far away. Stiff vibrations are the harmonic ones above 1300 cm⁻¹, of the atoms around the reacting bonds alone. A slab's gap and edges are those of the whole thin slab at its k-points, surface states and underside included, so they aren't the material's own. Where a molecule has no bound empty level, its LUMO is a state of its box. The dipole is the whole cell's, and is positive where its positive end is on top. Bader's charges are from VASP's smooth valence density, in basins that critic2 found, and in tests lay up to 0.23 e from those of our DFT code (about 6% of Si's, and 10% of H's). ", "in_order": [{"state": "the surface before the step", "is": "a minimum", "lengths_Å": {"O114–H135": 0.96}, "stiff_vibrations_per_cm": [3583, 3807], "bonded_neighbours_Å": {"O114": "H135 0.96, Al110 1.83, Al100 1.94", "O128": "H151 0.97, Al109 1.82, Al100 1.92", "H135": "O114 0.96"}, "bader_charges_e": {"O114": -1.46, "O128": -1.52, "H135": 0.62}, "gap_eV": {"r²SCAN+rVV10": 4.97, "HSE06-D3(BJ)": 5.65}, "band_edges_from_the_vacuum_eV": {"r²SCAN+rVV10": {"highest_filled": -5.57, "lowest_empty": -0.6}, "HSE06-D3(BJ)": {"highest_filled": -6.33, "lowest_empty": -0.68}}, "dipole_e_Å": 0.84}, {"state": "the arriving gas", "is": "a molecule of GaCl₃", "lengths_Å": {"Ga155–Cl156": 2.1}, "bonded_neighbours_Å": {"Ga155": "Cl158 2.10, Cl156 2.10, Cl157 2.10", "Cl156": "Ga155 2.10"}, "bader_charges_e": {"Ga155": 1.57, "Cl156": -0.52}, "homo_lumo_gap_eV": {"r²SCAN+rVV10": 5.63, "HSE06-D3(BJ)": 6.59}}, {"state": "the adsorbed complex", "is": "a minimum off the path, the lowest that was found with the gas whole, which may lie at another site", "energy_eV": -2.16, "lengths_Å": {"Ga155–Cl156": 2.19, "Ga155–O128": 1.92, "Ga155–H151": 2.35}, "stiff_vibrations_per_cm": [3241, 3767], "bonded_neighbours_Å": {"O128": "H151 1.00, Ga155 1.92, Al109 1.93, Al100 2.25", "H151": "O128 1.00", "Ga155": "O128 1.92, Cl157 2.17, Cl158 2.17, Cl156 2.19", "Cl156": "Ga155 2.19"}, "bader_charges_e": {"O128": -1.44, "H151": 0.7, "Ga155": 1.68, "Cl156": -0.6, "sum over the atoms from the gas": -0.11}, "gap_eV": {"r²SCAN+rVV10": 4.81, "HSE06-D3(BJ)": 5.84}, "dipole_e_Å": 0.01}, {"state": "the surface after the step", "is": "a minimum", "lengths_Å": {"Ga155–O114": 1.82, "Ga155–O128": 1.95}, "stiff_vibrations_per_cm": [3190], "bonded_neighbours_Å": {"O114": "Ga155 1.82, Al110 1.82, Al100 1.92", "O128": "H151 1.00, Al109 1.89, Al100 2.24, Ga155 1.95", "Ga155": "O114 1.82, O128 1.95, Cl158 2.18, Cl157 2.19"}, "bader_charges_e": {"O114": -1.47, "O128": -1.46, "Ga155": 1.76}, "gap_eV": {"r²SCAN+rVV10": 5.14, "HSE06-D3(BJ)": 6.0}, "band_edges_from_the_vacuum_eV": {"r²SCAN+rVV10": {"highest_filled": -6.56, "lowest_empty": -1.42}, "HSE06-D3(BJ)": {"highest_filled": -7.33, "lowest_empty": -1.33}}, "dipole_e_Å": 0.09}, {"state": "the leaving gas", "is": "a molecule of HCl", "lengths_Å": {"H135–Cl156": 1.28}, "stiff_vibrations_per_cm": [2969], "bonded_neighbours_Å": {"H135": "Cl156 1.28", "Cl156": "H135 1.28"}, "bader_charges_e": {"H135": 0.29, "Cl156": -0.29}, "homo_lumo_gap_eV": {"r²SCAN+rVV10": 7.8, "HSE06-D3(BJ)": 8.31}}]}, "structures": {"about": "Positions in Å of the reacting groups and the atoms that hold them, with the vacuum along +z. The slab is periodic in its plane, so two bonded atoms may be printed a cell apart. The minima and saddles are r²SCAN+rVV10's.", "the surface before the step": "Al100 1.80 5.18 11.38; Al109 3.57 3.13 11.72; Al110 2.67 7.80 11.72; O114 1.55 6.66 12.61; O128 3.17 4.65 12.62; H135 1.95 6.38 13.43; H151 3.92 5.27 12.64", "the surface after the step": "Al100 1.75 5.22 11.32; Al109 3.58 3.09 11.72; Al110 2.67 7.78 11.75; O114 1.65 6.59 12.67; O128 3.35 4.64 12.77; H151 4.22 5.11 12.65; Ga155 2.46 5.77 14.09; Cl157 1.20 4.59 15.43; Cl158 3.88 6.70 15.45"}, "run_times": ["search for the step's paths with the learned potential PET-MAD and D3(BJ) (158 atoms): 6,599 s on 16 vCPUs (AMD EPYC).", "first guesses at the step's saddles with the learned potential PET-MAD and D3(BJ) (158 atoms): 454 s on 16 vCPUs (AMD EPYC).", "searches for saddles and their ends with a learned potential, and not DFT, 3 runs (158 atoms): 16 to 320 s each on one shared H100.", "turning groups about their bonds, with no energies: 2 s on 4 vCPUs (AMD EPYC).", "relaxations with a learned potential, and not DFT, 2 runs (156 to 158 atoms): 17 to 25 s each on one shared H100.", "checks of the proposed structures with the learned potential PET-MAD and D3(BJ), 2 runs (158 atoms): 27 to 403 s each on 8 vCPUs (AMD EPYC, Intel Xeon).", "r²SCAN+rVV10 relaxation in VASP, with the learned potential PET-MAD choosing the steps, 12 runs (154 to 158 atoms): 263 to 4,876 s each on 32 vCPUs (AMD EPYC, Intel Xeon).", "r²SCAN+rVV10 single point in VASP, after a rough start in RPBE, 12 runs (154 to 158 atoms): 293 to 751 s each on 32 vCPUs (AMD EPYC, Intel Xeon).", "r²SCAN+rVV10 relaxation of a molecule in VASP, with the learned potential PET-MAD choosing the steps, 2 runs (2 to 4 atoms): 73 to 239 s each on 8 vCPUs (Intel Xeon).", "r²SCAN+rVV10 single point of a molecule in VASP, after a rough start in RPBE, 2 runs (2 to 4 atoms): 147 to 196 s each on 8 vCPUs (Intel Xeon).", "r²SCAN+rVV10 search for saddles and their ends in VASP, with the learned potential PET-MAD choosing the steps (158 atoms): 86,423 s on 32 vCPUs (AMD EPYC).", "search for the lowest product with the learned potential PET-MAD and D3(BJ) (158 atoms): 354 s on 16 vCPUs (Intel Xeon).", "relaxations with the learned potential PET-MAD and D3(BJ) (156 atoms): 113 s on 16 vCPUs (Intel Xeon).", "rev-vdW-DF2 single point in VASP, after a rough start in RPBE, 4 runs (154 to 158 atoms): 292 to 329 s each on 16 vCPUs (Intel Xeon).", "RPBE single point in VASP, after a rough start in RPBE, 4 runs (154 to 158 atoms): 220 to 255 s each on 16 vCPUs (AMD EPYC, Intel Xeon).", "HSE06-D3(BJ) single point in VASP, after a rough start in RPBE, 4 runs (154 to 158 atoms): 600 to 1,027 s each on 32 vCPUs (AMD EPYC, Intel Xeon).", "rev-vdW-DF2 single point of a molecule in VASP, after a rough start in RPBE, 2 runs (2 to 4 atoms): 37 to 91 s each on 8 vCPUs (AMD EPYC, Intel Xeon).", "RPBE single point of a molecule in VASP, after a rough start in RPBE, 2 runs (2 to 4 atoms): 16 to 43 s each on 8 vCPUs (AMD EPYC, Intel Xeon).", "HSE06-D3(BJ) single point of a molecule in VASP, after a rough start in RPBE, 2 runs (2 to 4 atoms): 20 to 60 s each on 8 vCPUs (AMD EPYC, Intel Xeon).", "r²SCAN+rVV10 force constants by finite differences in VASP, 3 runs (154 to 158 atoms): 5,629 to 12,749 s each on 32 vCPUs (AMD EPYC, Intel Xeon).", "r²SCAN+rVV10 force constants by finite differences in VASP, 2 runs (2 to 4 atoms): 243 to 1,591 s each on 8 vCPUs (AMD EPYC, Intel Xeon)."]}